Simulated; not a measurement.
{"property": "XPS core-level shifts at a defect", "host": "bulk 2H-MoS₂", "formula": "MoS2", "space_group": "P6_3/mmc", "defect": "a vacancy of S next to an interstitial H", "symbol": "v_S–H_i(+1)", "charge": 1, "series": ["Core-level shifts of the host's atoms around an interstitial guest next to a vacancy of S in bulk 2H-MoS₂"], "method": "Every value is calculated by DFT, and not measured, in the plane-wave PAW program VASP 6.6.1. The cell has 120 sites, on the measured lattice (Physical Review B 65, 0921051, 2002), with one mean-value k-point, a cutoff of 320 eV and the PAW files H, Mo_sv and S_GW. The start is the lowest state of this charge in an earlier search of many sites, shapes and spins, in r²SCAN and HSE06. Its relaxation is in the meta-GGA r²SCAN, as a closed shell. That state's bonds, charges and core levels are used to choose at most three atoms, within 5.5 Å of the defect. On that structure, r²SCAN, the screened hybrid HSE06 and the GGA PBEsol give each one's binding energy as the difference of two total energies (ΔSCF), without and with a whole core hole. Its electron leaves the cell, the valence electrons relax, and the atoms and the other core electrons are held. The hole has no spin, and there is no spin–orbit coupling. Such an energy holds a constant of the PAW file, so only its shift is given, from a reference in the same supercell. Our own code aligns each cell with the perfect one by its far atoms' core levels, and takes out the potential of a charged defect's images, as Kumagai and Oba's point charges (Phys. Rev. B 89, 195205) in the crystal's calculated static permittivity. Bader charges are from critic2, with the smooth valence density summed in the whole density's basins, so they can differ from all-electron ones. The warm-ups start from neutral atoms' density, which in a charged cell draws a harmless warning from VASP's mixer (BRMIX).", "definitions": "A positive shift is to a higher binding energy. It's that between two peaks of one sample, with one Fermi level, in the limit of few defects. A defect that moves the Fermi level also moves all the peaks together, which isn't counted. A charged defect's own potential is counted, with no screening by free carriers or by a nearby defect of the other sign. The initial-state part is from the Kohn–Sham core level in the ground state, and the screening part is the rest, which is negative where the electrons screen the hole better than at the reference. The final state is the one that an SCF with a closed shell reached, and there are no satellites, widths or intensities. Few atoms lie beside a dilute defect, so a shift doesn't show that its peak could be seen. A small v is a vacancy.", "lab_check": "This method missed its lab check, whose mark was a mean miss of 25%. On 36 shifts of a host's atom with one or two known bonds changed, r²SCAN's mean miss was 0.63 eV, or 56% of the measured shifts' mean size (59% in HSE06 and 52% in PBEsol). Of the 34 that were measured at 0.3 eV or more, it gave 33 the right sign and 1 almost no shift, but it gave the smaller shift of Si–H in silicon the wrong sign. All are lines of O, C, Si, Ge or As, so no metal's line was checked, and none was measured at a lone defect in a bulk crystal. They are of the same bond at a surface, at an interface or in a film, where its strain, screening and charge differ. Our shift was too large in 13 of the 14 where our defect was charged (mostly O–H), and too small in 15 of the 22 where it was neutral. On 6 shifts between two forms of a guest, mostly in heavily doped or implanted samples, r²SCAN's mean miss was 2.55 eV (89%), with every sign right. Most of that miss is from two shifts in SiO₂ between forms of opposite charge, which it made about 2.5 times too large.", "known_error": "In our tests in r²SCAN, a cell about twice as large moved 35 shifts at 16 charged defects by a mean 0.02 eV (1.5% of their mean size) and at most 0.08, and 12 shifts at 6 neutral ones by a mean 0.04 eV (6%) and at most 0.15, at a deep defect in silicon. A cutoff of 600 eV with harder PAW files for the light elements moved 20 shifts by a mean 0.01 eV (0.7%). Like atoms' core levels in the perfect cells differ by up to 0.04 eV, and mostly by under 0.01, so a shift of under 0.1 eV means little. Searching 61 defects again, with three times the random moves, found a lower state at 7 of their 183 stable charges (4%).", "notes": ["H has no core level.", "In our test on one pair of gas molecules, the frozen core of this PAW file for Mo made the Mo 3d shift 7% larger than all-electron ΔSCF's in PySCF.", "In our tests on a few gas molecules, the frozen core of this PAW file for S made S 2p shifts about 6% larger than all-electron ΔSCF's in PySCF."], "lines": [{"line": "Mo 3d", "atom": "Mo3", "which": "the Mo whose bonds the defect changes most, or one of several such, which is on or near a site of its own, 2.0 Å from the nearest part of the defect", "neighbours_in_r²SCAN": "1 H at 2.05 Å and 5 S at 2.39 Å", "Bader_charge_in_r²SCAN_e": 1.21, "against": "the line of Mo in the perfect crystal", "no_value": {"r²SCAN": "With the core hole, a level was partly filled."}}, {"line": "S 2p", "atom": "S18", "which": "of the S at and around the defect, the one with the largest initial-state shift, which is on or near a site of its own, 4.0 Å from the nearest part of the defect", "neighbours_in_r²SCAN": "3 Mo at 2.39 to 2.41 Å", "Bader_charge_in_r²SCAN_e": -0.59, "against": "the line of S in the perfect crystal", "note": "With the hole the lowest empty level lies only 0.13 eV in r²SCAN and 0.08 eV in PBEsol above the highest filled one, at this k-point. So some charge may have fallen towards that hole, or another final state may lie close by, and this shift is less sure.", "shift_eV": {"r²SCAN": 0.47, "HSE06": 0.52, "PBEsol": 0.44}, "agreement_between_methods": "The three methods agree on the sign. They span 0.08 eV, or 17% of their mean size.", "parts_in_r²SCAN_eV": {"initial_state": 0.51, "screening": -0.04}, "alignment_and_images_included_in_r²SCAN_eV": 0.16, "reference_sites_in_r²SCAN": [{"neighbours": "3 Mo at 2.40 Å", "Bader_charge_e": -0.62}]}], "structure_in_r²SCAN": {"shape": "One H lies between the sites, with 3 Mo at 2.04 to 2.05 Å. A 3-fold site of S is empty, 0.58 Å from the H.", "largest_force_eV_per_Å": 0.02, "triplet_above_the_closed_shell_at_this_structure_and_k_point_eV": 0.4, "nearest_and_most_shifted_atoms": {"columns": "atom, x, y and z (Å from the defect's middle), Bader charge (e), and initial-state shift (eV; Mo 3d and S 2p) from its own site in the perfect crystal, or for one of the defect's own atoms from its reference", "rows": ["H1 -0.002 -0.001 0.290 -0.39 –", "Mo2 -0.001 -1.788 1.284 +1.20 +0.61", "Mo3 -1.552 0.898 1.282 +1.21 +0.61", "Mo4 1.552 0.899 1.280 +1.20 +0.60", "S5 0.001 0.005 2.860 -0.59 +0.41", "S6 1.555 2.696 -0.293 -0.62 +0.44", "S7 1.556 -2.693 -0.287 -0.62 +0.43", "S8 3.115 0.002 -0.290 -0.62 +0.44", "S9 -1.556 2.697 -0.292 -0.62 +0.44", "S10 -1.559 -2.694 -0.286 -0.62 +0.44", "S11 -3.115 0.002 -0.289 -0.62 +0.44", "S12 0.001 -1.823 -3.345 -0.62 +0.16", "S13 1.582 0.914 -3.347 -0.63 +0.15", "S14 -1.578 0.913 -3.347 -0.63 +0.15", "Mo15 -3.141 -1.807 1.271 +1.25 +0.42", "Mo16 3.139 -1.806 1.270 +1.25 +0.42", "S17 -1.558 -2.739 2.825 -0.59 +0.51", "S18 -3.157 0.030 2.823 -0.59 +0.51", "S19 -1.597 2.724 2.821 -0.59 +0.51", "S20 1.598 2.722 2.821 -0.59 +0.51", "S21 3.156 0.030 2.822 -0.59 +0.51"]}, "primitive_cell_Å": ["3.1690 0.0000 0.0000", "-1.5845 2.7444 0.0000", "0.0000 0.0000 12.3240"], "supercell_matrix": [[4, 0, 0], [0, -1, -1], [3, 5, 0]], "nearest_image_Å": 12.7}, "run_times": ["r²SCAN relaxation in VASP, with core levels and a triplet's single point (120 atoms): 566 s on 16 vCPUs (AMD EPYC).", "r²SCAN relaxation of the perfect cell in VASP, with core levels (120 atoms): 196 s on 16 vCPUs (AMD EPYC).", "r²SCAN single point in VASP, and its Bader charges in critic2, 2 runs (120 atoms): 137 to 202 s each on 16 vCPUs (AMD EPYC, Intel Xeon).", "r²SCAN single points without a core hole and with each, in VASP, from a semilocal warm-up, 3 runs (120 atoms): 333 to 664 s each on 16 vCPUs (AMD EPYC, Intel Xeon).", "HSE06 single point without a core hole, in VASP, from a semilocal warm-up, 2 runs (120 atoms): 1,281 to 1,398 s each on 16 vCPUs (AMD EPYC).", "HSE06 single point with a core hole, in VASP, from a semilocal warm-up, 2 runs (120 atoms): 1,079 to 1,191 s each on 16 vCPUs (AMD EPYC).", "PBEsol single points without a core hole and with each, in VASP, from a semilocal warm-up, 2 runs (120 atoms): 154 to 502 s each on 16 vCPUs (AMD EPYC).", "PBEsol single point without a core hole, in VASP, from a semilocal warm-up (120 atoms): 152 s on 16 vCPUs (AMD EPYC)."]}